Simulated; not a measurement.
{"formula": "BaYPt2Zn2", "space_group": "P-3m1", "property": "surface energy and work function", "of": {"face": "(1 0 -1 1)", "termination": "half a plane of Y, with Pt at 0.48 Å beneath it as cut"}, "method": {"name": "r²SCAN on a slab", "program": "dft", "known_error": "In our r²SCAN tests, work functions were 0.2 eV too low on average and up to 0.7 (37 faces of 16 crystals), and five elements' mean surface energies within 21% of measurement; compounds' are untested."}, "notes": ["The surface stress is rough: in our test on one face of a metal, it went from 0.8 to 1.9 N/m with the mesh and the thickness.", "The cut leaves half of one plane on each side, and a face that ends in a whole plane can have very different values.", "The slab is bare and stoichiometric. A learned potential (PET-OMat) chose its cut and starting positions, from which r²SCAN relaxed it. A reconstruction may have been missed, and no other thickness was tried.", "The values leave out spin–orbit coupling."], "structure": {"cell": {"a": 4.441, "c": 8.084}, "sites": [["Ba", "1a", 0, 0, 0], ["Y", "1b", 0, 0, 0.5], ["Pt", "2d", "1/3", "2/3", 0.3047], ["Zn", "2d", "1/3", "2/3", 0.702]], "relaxed_in": "r²SCAN", "starting_structure": "a calculated one from the Alexandria database", "slab": {"atoms": 60, "thickness_A": 17.4, "surface_cell": {"a": 4.44, "b": 17.9, "gamma": 90.0}}}, "values": {"surface_energy_J_per_m2": 1.02, "work_function_eV": 3.12, "tensile_surface_stress_averaged_over_directions_N_per_m": 0.3, "outer_atoms_move_out_from_slab_middle_A": {"Y": -0.37}}, "ground_state": {"method": "r²SCAN", "program": "dft", "energy_above_hull_meV_per_atom": 15, "magnetic_order": "none"}, "notes_on_the_results": {"notes": ["The cut breaks 10.1 Ba–Pt (3.56 Å), 7.5 Y–Pt (3.01 Å), 7.5 Y–Zn (3.04 Å), 5.0 Ba–Zn (3.52 Å) and 5.0 Pt–Zn (2.56 Å) bonds per nm², for the two new faces together.", "Another cut of this face gives 1.05 J/m², as the mean of its two sides."]}, "run_times": {"this_property": ["The learned potential PET-OMat, first guess at the structure, which DFT may not use (6 atoms): 8 s on 4 vCPUs (AMD EPYC).", "The learned potential PET-OMat, screening and relaxations of candidate slabs, 3 runs (at most 112 atoms): from 38 s (1 face) to 2.9 min (12 faces) on 16 vCPUs (AMD EPYC), summing to 4.4 min.", "r²SCAN relaxation in a fixed cell, 4 runs (cell with vacuum): from 56 s (24 atoms, 45 k-points, 6 steps) to 2.7 min (60 atoms, 27 k-points, 6 steps) on 16 vCPUs (Intel Xeon), summing to 6.9 min.", "r²SCAN single point, 6 runs: from 22 s (24 atoms, 91 k-points, cell with vacuum) to 2.9 min (60 atoms, 52 k-points, cell with vacuum) on 16 vCPUs, summing to 7.6 min.", "r²SCAN single point, 2 runs (6 atoms): 2.6 min (1,547 k-points) and 4.1 min (1,482 k-points) on 4 vCPUs (Intel Xeon).", "Together these used 5.5 vCPU-hours.", "These runs were for 4 cuts of its faces together."]}}